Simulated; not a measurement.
{"series": "The resistivity of foreign atoms between the sites of CaSi", "what_changes": "the foreign element", "about": "These values are gathered from the members' own records, and the series may have further members that aren't given here. A pair of members is compared in the methods that have both. The methods disagree on it if two put it in opposite orders, each by more than any stated margin, and it's otherwise too close to tell if one is within that margin. Signs are counted likewise. A percentage is null where the mean size is within the margin. Agreement between methods doesn't show that they're right.", "quantities": [{"quantity": "the added resistivity in the dilute limit, in µΩ·cm per at.%, as a mean over directions", "methods_and_checks": ["The cold residual resistivity of a lone relaxed defect, by plane-wave PAW DFT, with no spin–orbit coupling. This method passed its lab check on elemental metals. The main method differed from the measured residual resistivities of 67 solutes and vacancies, in 12 elemental metals, by 30% on average, where our limit for passing is 35%. The 6 vacancies were off by a factor of 1.6 on average (5 too high), and the 12 solutes in cobalt by a factor of 1.6 on average (11 too low). The worst was a magnetic solute, too low by a factor of 4.9 in r²SCAN, but within a quarter in three other functionals. The main method differed from 6 less certain values, among them Ru's only two, by a factor of 2.3 on average. We found no measurement for Rh, Ir or a compound."], "members": [{"member": "C", "r²SCAN": 59.3, "PBEsol": 48.0, "RPBE": 51.4, "LAK": 74.2}, {"member": "N", "r²SCAN": 41.2, "PBEsol": 36.3, "RPBE": 37.5, "LAK": 47.6}, {"member": "O", "r²SCAN": 30.5, "PBEsol": 27.7, "RPBE": 28.6, "LAK": 33.8}, {"member": "Cl", "r²SCAN": 20.3, "PBEsol": 17.6, "RPBE": 17.9, "LAK": 23.5}], "agreement": {"margin": 0.1, "all methods": {"on_each_member's_sign": {"agree": 4, "disagree": 0}, "on_each_pair's_order": {"agree": 6, "disagree": 0}}, "PBEsol against r²SCAN": {"on_each_member's_sign": {"agree": 4, "disagree": 0}, "on_each_pair's_order": {"agree": 6, "disagree": 0}, "mean_difference": -5.43, "mean_absolute_difference_as_percent_of_the_mean_size": 14.3, "mean_absolute_difference_in_changes_between_members_as_percent_of_their_mean_size": 21.8}, "RPBE against r²SCAN": {"on_each_member's_sign": {"agree": 4, "disagree": 0}, "on_each_pair's_order": {"agree": 6, "disagree": 0}, "mean_difference": -3.98, "mean_absolute_difference_as_percent_of_the_mean_size": 10.5, "mean_absolute_difference_in_changes_between_members_as_percent_of_their_mean_size": 15.1}, "LAK against r²SCAN": {"on_each_member's_sign": {"agree": 4, "disagree": 0}, "on_each_pair's_order": {"agree": 6, "disagree": 0}, "mean_difference": 6.95, "mean_absolute_difference_as_percent_of_the_mean_size": 18.4, "mean_absolute_difference_in_changes_between_members_as_percent_of_their_mean_size": 29.9}}}]}